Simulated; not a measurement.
{"material": "amorphous SiO₂/largely crystalline HfO₂ with an oxide layer of 50% Sr and 50% Zr, at 10.9×10¹⁴ cations/cm²", "family": "thinner and thicker dipole layers between amorphous silica and largely crystalline hafnia", "design": {"dopant": "Zr", "codopant": "Sr", "share": 50, "cations": 12}, "added_cations_1e14_per_cm2": {"Sr": 5.44, "Zr": 5.44}, "method": "Learned potentials made this structure. NEP89 quenched the two films, and PET-MAD relaxed them, and then, with every mass set to 25 u, melted the middle of the stack at 5000 K, held it at 3200 K for 4.5 ps, cooled it to 1400 K in 9 ps and then to 100 K, and relaxed it. r²SCAN at 500 eV (PAW, Γ point, dipole correction) then relaxed it for up to 12 steps, towards 0.12 eV/Å. Atoms tagged 0 stayed where the potentials put them, and those tagged 2 moved as one body. The undoped stacks' and crystalline oxides' values were calculated beforehand in the DFT code, with the same PAW files. A threshold shift is the vacuum step of a blank, which is the same stack with a layer of HfO₂, less this stack's. The blank's layer has as many cations as this one. What HSE06 adds to the blank is taken from a blank with eight. No cell was tested for whether bonds still join the silica to the hafnia.", "check_against_measurements": "At this dose the method failed its check. With La, Al and Y, mean shifts from the blank were 0.37 V off, where predicting no shift gives 0.29, though the three came out in the measured order. From the stack with no layer, which wasn't the check's zero, they were 0.20 V off. The measured values were interpolated or scaled from other doses, and the other elements and quantities are unchecked at this one. Measured with Sr alone, in other stacks: the most negative of five caps of unknown dose (Kirsch et al., Applied Physics Letters, 2008), whose shifts were 0.25 to 0.6 V in size (Sivasubramani et al., VLSI Symposium 2007). No measured shift was compared for Zr.", "limits": "There is no silicon channel, gate metal or fixed charge, and the layer was put at the interface by hand. The potentials have no explicit long-range electrostatics. PET-MAD's energies favour large dipoles more than r²SCAN's do, so it probably exaggerates differences between layers. The slab's free faces can set its gap. The melt's height is fixed by an assumed volume for each oxide, which the added thickness mostly repeats.", "note": "This is one small glass. Its step scatters from glass to glass by 0.6 to 1.2 V, depending on the layer, so only the mean of many is a prediction. A state's shares are as the DFT code divides it among the atoms, and another division would give other shares.", "zero_of_the_shifts": "The blank only adds HfO₂ to HfO₂, which should shift nothing, yet its vacuum step lies 0.41 ± 0.05 V from that of the stack with no layer, for an unknown cause. So the zero of these shifts is unsure by about that much, and those from the blank were mostly more negative than the measured ones.", "threshold_shift_of_all_cells_V": {"mean": -0.906, "standard_error": 0.074, "cells": 127, "mean_from_the_stack_with_no_layer": -0.501}, "r2SCAN": {"vacuum_step_hafnia_less_silica_eV": -1.398, "slab_gap_eV": 2.394, "highest_filled_state_shares": {"Si": 0.07, "O": 0.93, "Hf": 0.0, "Zr": 0.0, "Sr": 0.0}, "lowest_empty_state_shares": {"Si": 0.0, "O": 0.45, "Hf": 0.55, "Zr": 0.0, "Sr": 0.0}, "threshold_shift_V": 0.756, "largest_force_left_eV_per_angstrom": 0.475, "dopants": {"Sr": {"effective_coordination_number": 6.18, "oxygen_bond_angstrom": 2.581, "share_of_its_oxygens_on_Si": 0.75, "share_of_its_oxygens_on_Hf": 0.11}, "Zr": {"effective_coordination_number": 5.48, "oxygen_bond_angstrom": 2.085, "share_of_its_oxygens_on_Si": 0.24, "share_of_its_oxygens_on_Hf": 0.66}}, "Si_O_Si_bridges": 41, "oxygens_on_one_Si": 14, "O_O_bonds": 0}, "structure_from_the_learned_potentials": {"cell_angstrom": [10.5, 10.5, 31.0], "elements": "Si Si O O Si O Si O Si Si O O O O O O Si O O Si O O Si O O O O O Si O O O O Si O O Si Si O O Si O Si Si O O Si Si O O O O O O Si O O O O O O O Si O O Si O Si Si O O Si O O O O O O Hf O Hf O O O Hf O O O O O O O Hf O O Hf O O O Hf O Hf Hf Hf Hf O Hf O Hf Hf O Hf O O O O O Hf O O Hf Hf O O Hf Hf O O O O O O O O O Hf Hf O O O Hf O Hf Hf O O O Zr O O O Sr O Sr O O O O Zr Zr Sr O Zr Sr O Zr Sr Sr O Zr O O O O", "tags": "010100001110000111011110010011111110011000011100010101100011100111101110222111122111211111221222111121221221211221212112212121111211122211211112111111111111111111111111111111", "positions_angstrom": [[4.026, 0.804, 6.282], [7.423, 2.601, 15.357], [7.85, 9.579, 5.436], [8.075, 5.912, 10.102], [6.425, 9.243, 6.193], [7.815, 1.216, 8.649], [9.622, 6.257, 6.111], [5.628, 2.714, 8.929], [6.127, 8.943, 10.553], [2.561, 2.64, 10.967], [1.599, 5.738, 12.126], [0.784, 2.546, 5.591], [5.471, 4.987, 5.642], [0.204, 5.222, 5.41], [9.85, 6.064, 7.73], [6.113, 7.518, 9.832], [6.963, 2.142, 9.722], [2.128, 9.751, 9.52], [6.724, 6.075, 7.703], [6.665, 6.15, 9.293], [10.143, 4.259, 9.553], [3.515, 3.791, 10.355], [0.609, 4.467, 12.468], [9.876, 7.841, 5.764], [8.093, 5.905, 5.601], [3.666, 7.786, 8.297], [2.8, 4.302, 5.53], [1.184, 4.244, 7.603], [8.892, 4.559, 10.494], [6.605, 1.453, 11.156], [1.314, 6.265, 9.544], [2.128, 1.792, 9.674], [7.695, 4.112, 15.877], [4.66, 3.994, 9.224], [5.604, 5.098, 9.934], [3.598, 0.368, 7.815], [8.024, 10.09, 8.559], [1.428, 6.996, 11.011], [4.658, 9.58, 10.198], [4.524, 2.376, 6.126], [1.084, 0.961, 5.894], [5.212, 10.276, 5.809], [9.383, 9.387, 6.005], [6.999, 1.304, 12.767], [9.546, 4.677, 11.974], [3.346, 1.865, 12.181], [1.238, 4.073, 5.992], [2.177, 0.593, 8.604], [4.113, 4.438, 7.783], [2.892, 7.789, 10.973], [6.049, 7.687, 5.795], [6.126, 8.698, 12.134], [2.629, 0.649, 5.413], [7.664, 9.534, 10.086], [4.291, 2.323, 13.514], [6.734, 9.429, 7.796], [9.28, 9.691, 7.611], [1.032, 0.646, 7.482], [7.874, 3.358, 10.248], [1.181, 3.146, 11.662], [1.372, 10.037, 13.764], [10.432, 10.447, 5.312], [4.257, 4.004, 6.225], [4.692, 3.872, 13.545], [8.676, 1.646, 15.769], [1.682, 9.86, 15.324], [7.432, 2.627, 13.696], [0.467, 5.274, 8.623], [3.371, 8.646, 9.539], [8.241, 0.326, 12.957], [1.065, 0.64, 16.112], [6.55, 6.152, 6.108], [5.467, 9.795, 24.876], [7.933, 8.376, 23.533], [2.918, 9.919, 24.989], [1.447, 2.984, 21.292], [3.746, 5.044, 19.646], [0.208, 1.277, 22.984], [2.654, 3.023, 19.42], [10.44, 9.946, 25.032], [9.769, 1.372, 24.679], [0.674, 9.11, 18.974], [0.137, 8.225, 22.934], [6.042, 2.133, 16.071], [9.536, 4.71, 24.546], [6.535, 9.964, 21.306], [5.731, 6.378, 16.065], [6.291, 6.538, 21.122], [6.612, 4.709, 19.268], [0.185, 4.843, 22.895], [3.029, 6.576, 24.917], [7.957, 4.524, 23.362], [5.526, 1.238, 20.891], [0.533, 3.035, 24.826], [8.402, 6.402, 25.007], [6.689, 9.98, 23.306], [4.176, 2.759, 20.718], [6.623, 1.117, 19.132], [5.368, 4.951, 22.873], [0.181, 4.924, 17.39], [5.497, 1.32, 23.07], [5.096, 8.436, 20.809], [4.172, 8.258, 24.427], [1.862, 3.031, 23.3], [7.166, 9.781, 18.306], [2.685, 8.285, 23.013], [1.574, 9.982, 23.383], [1.481, 1.308, 19.307], [4.224, 1.072, 24.68], [0.011, 1.362, 20.843], [9.085, 4.775, 19.039], [9.594, 8.051, 24.584], [0.342, 6.462, 24.888], [3.287, 7.998, 20.057], [2.762, 4.823, 23.072], [9.354, 3.131, 21.066], [5.75, 1.762, 25.688], [5.335, 4.577, 20.83], [1.335, 10.022, 21.324], [8.62, 2.982, 25.388], [6.898, 6.35, 23.489], [10.444, 4.982, 20.804], [8.008, 0.892, 23.958], [9.1, 6.578, 21.005], [4.292, 4.959, 24.581], [7.69, 6.588, 19.483], [5.866, 9.721, 16.749], [3.668, 10.427, 18.115], [3.665, 2.571, 17.744], [3.448, 3.036, 24.75], [1.329, 6.48, 21.129], [8.008, 7.155, 17.476], [0.333, 6.687, 18.608], [5.521, 6.788, 24.863], [2.702, 1.167, 23.158], [1.656, 6.486, 23.318], [7.98, 3.08, 19.615], [9.275, 1.569, 19.088], [5.98, 4.315, 25.368], [6.674, 2.966, 21.164], [2.477, 9.914, 19.531], [5.38, 8.243, 22.811], [10.166, 8.575, 20.78], [6.809, 2.829, 24.448], [2.057, 5.306, 16.91], [8.663, 8.491, 19.379], [0.909, 8.564, 15.985], [7.724, 6.09, 15.688], [8.873, 9.887, 17.212], [9.327, 10.27, 21.213], [0.064, 3.059, 16.967], [8.645, 8.504, 12.422], [3.336, 9.826, 15.531], [1.525, 6.501, 14.68], [3.851, 7.46, 14.357], [3.536, 1.971, 14.912], [1.23, 4.468, 19.228], [0.644, 4.176, 14.02], [4.368, 0.97, 16.574], [4.566, 8.052, 16.152], [3.666, 9.622, 12.734], [5.448, 1.096, 13.366], [9.953, 8.105, 17.437], [10.408, 1.646, 13.848], [4.094, 10.305, 20.797], [2.407, 6.437, 18.982], [4.281, 4.292, 16.12], [5.429, 6.217, 12.837], [9.89, 6.299, 16.091], [10.025, 1.224, 17.228], [6.148, 8.193, 19.126], [0.209, 7.833, 11.524], [3.338, 7.461, 17.506], [7.633, 6.755, 13.903]]}, "structure_after_r2SCAN": {"cell_angstrom": [10.5, 10.5, 31.0], "elements": "Si Si O O Si O Si O Si Si O O O O O O Si O O Si O O Si O O O O O Si O O O O Si O O Si Si O O Si O Si Si O O Si Si O O O O O O Si O O O O O O O Si O O Si O Si Si O O Si O O O O O O Hf O Hf O O O Hf O O O O O O O Hf O O Hf O O O Hf O Hf Hf Hf Hf O Hf O Hf Hf O Hf O O O O O Hf O O Hf Hf O O Hf Hf O O O O O O O O O Hf Hf O O O Hf O Hf Hf O O O Zr O O O Sr O Sr O O O O Zr Zr Sr O Zr Sr O Zr Sr Sr O Zr O O O O", "tags": "010100001110000111011110010011111110011000011100010101100011100111101110222111122111211111221222111121221221211221212112212121111211122211211112111111111111111111111111111111", "positions_angstrom": [[4.026, 0.804, 6.282], [7.603, 2.721, 15.121], [7.85, 9.579, 5.436], [8.121, 5.863, 10.038], [6.425, 9.243, 6.193], [7.815, 1.216, 8.649], [9.622, 6.257, 6.111], [5.628, 2.714, 8.929], [6.154, 8.984, 10.534], [2.577, 2.638, 10.948], [1.749, 5.59, 12.002], [0.784, 2.546, 5.591], [5.471, 4.987, 5.642], [0.204, 5.222, 5.41], [9.85, 6.064, 7.73], [6.184, 7.475, 9.973], [6.963, 2.143, 9.701], [2.167, 9.712, 9.48], [6.724, 6.075, 7.703], [6.69, 6.141, 9.294], [10.188, 4.228, 9.555], [3.475, 3.81, 10.297], [0.653, 4.442, 12.466], [9.876, 7.841, 5.764], [8.093, 5.905, 5.601], [3.752, 7.763, 8.189], [2.8, 4.302, 5.53], [1.184, 4.244, 7.603], [8.922, 4.526, 10.484], [6.544, 1.412, 11.079], [1.285, 6.316, 9.507], [2.093, 1.766, 9.691], [8.269, 4.17, 15.587], [4.664, 3.995, 9.212], [5.61, 5.097, 9.925], [3.598, 0.368, 7.815], [8.024, 10.09, 8.559], [1.551, 6.932, 10.995], [4.704, 9.565, 10.063], [4.524, 2.376, 6.126], [1.084, 0.961, 5.894], [5.212, 10.276, 5.809], [9.383, 9.387, 6.005], [7.034, 1.323, 12.661], [9.603, 4.657, 11.948], [3.453, 1.859, 12.079], [1.238, 4.073, 5.992], [2.177, 0.593, 8.604], [4.113, 4.438, 7.783], [3.007, 7.712, 10.862], [6.049, 7.687, 5.795], [6.131, 8.908, 12.114], [2.629, 0.649, 5.413], [7.713, 9.513, 10.061], [4.39, 2.387, 13.388], [6.734, 9.429, 7.796], [9.28, 9.691, 7.611], [1.032, 0.646, 7.482], [7.912, 3.311, 10.268], [1.208, 3.07, 11.723], [1.438, 10.089, 13.428], [10.432, 10.447, 5.312], [4.257, 4.004, 6.225], [4.735, 3.939, 13.309], [8.76, 1.627, 15.409], [1.726, 9.98, 15.002], [7.487, 2.721, 13.461], [0.467, 5.274, 8.623], [3.429, 8.608, 9.423], [8.294, 0.362, 12.787], [1.065, 0.8, 15.67], [6.55, 6.152, 6.108], [5.096, 9.741, 24.248], [7.562, 8.322, 22.905], [2.546, 9.865, 24.361], [1.011, 2.894, 20.675], [3.345, 5.002, 19.07], [-0.178, 1.22, 22.362], [2.209, 2.988, 18.876], [10.069, 9.892, 24.404], [9.398, 1.318, 24.051], [0.513, 8.869, 18.438], [-0.215, 8.142, 22.339], [6.229, 2.484, 15.952], [9.165, 4.655, 23.918], [6.22, 9.985, 20.635], [5.668, 6.351, 15.381], [5.942, 6.482, 20.478], [6.198, 4.687, 18.584], [-0.19, 4.772, 22.258], [2.658, 6.522, 24.288], [7.586, 4.47, 22.734], [5.05, 1.211, 20.268], [0.161, 2.981, 24.197], [8.031, 6.348, 24.379], [6.318, 9.926, 22.678], [3.717, 2.742, 20.232], [6.022, 1.157, 18.441], [5.003, 4.898, 22.242], [-0.2, 4.863, 16.67], [5.126, 1.266, 22.442], [4.849, 8.373, 20.156], [3.801, 8.204, 23.799], [1.491, 2.977, 22.672], [7.136, 9.901, 17.921], [2.314, 8.231, 22.385], [1.202, 9.928, 22.754], [1.004, 1.166, 18.708], [3.853, 1.018, 24.052], [-0.46, 1.214, 20.273], [8.693, 4.714, 18.419], [9.223, 7.997, 23.956], [-0.029, 6.408, 24.26], [3.046, 7.932, 19.397], [2.391, 4.769, 22.444], [8.953, 3.008, 20.314], [5.378, 1.708, 25.06], [4.956, 4.536, 20.185], [0.989, 9.956, 20.736], [8.248, 2.928, 24.76], [6.527, 6.296, 22.861], [10.049, 4.875, 20.154], [7.637, 0.838, 23.33], [8.73, 6.484, 20.394], [3.92, 4.905, 23.953], [7.379, 6.52, 18.819], [5.842, 9.844, 16.354], [3.467, 10.527, 17.769], [3.521, 2.628, 17.425], [3.077, 2.982, 24.122], [0.887, 6.52, 20.511], [7.798, 7.067, 16.862], [-0.06, 6.53, 17.957], [5.149, 6.734, 24.235], [2.331, 1.113, 22.53], [1.284, 6.432, 22.69], [7.54, 2.996, 18.872], [8.618, 1.19, 18.533], [5.609, 4.261, 24.739], [6.282, 2.917, 20.454], [2.209, 9.83, 19.053], [5.034, 8.201, 22.181], [9.923, 8.347, 20.193], [6.438, 2.775, 23.82], [1.72, 5.313, 16.422], [8.468, 8.401, 18.763], [0.891, 8.724, 15.669], [7.646, 6.065, 15.055], [8.731, 9.838, 16.646], [9.017, 10.06, 20.668], [-0.085, 2.934, 17.005], [8.719, 8.515, 12.261], [3.363, 9.929, 15.262], [1.493, 6.781, 14.304], [3.785, 7.655, 13.96], [3.648, 2.099, 14.792], [0.895, 4.497, 18.675], [0.618, 4.252, 14.034], [4.488, 1.068, 16.401], [4.575, 8.095, 15.737], [3.72, 9.741, 12.522], [5.53, 1.142, 13.347], [9.727, 8.074, 16.847], [10.395, 1.556, 13.498], [3.722, 10.189, 20.394], [2.044, 6.392, 18.329], [4.085, 4.443, 15.886], [5.229, 6.281, 12.481], [9.741, 6.528, 15.382], [10.025, 1.071, 16.908], [5.963, 8.223, 18.51], [0.414, 7.73, 11.745], [3.312, 7.22, 16.889], [7.554, 6.648, 13.255]]}, "run_times": ["melt and quench of 2 cells with the learned potential PET-MAD, 64 runs (174 atoms): 2,868 to 5,263 s each on 4 vCPUs (AMD EPYC, Intel Xeon).", "r²SCAN relaxation, 127 runs (174 atoms): 126 to 1,047 s each on 16 vCPUs (AMD EPYC, Intel Xeon).", "HSE06 single point, 4 runs (174 atoms): 421 to 773 s each on 16 vCPUs (AMD EPYC)."]}